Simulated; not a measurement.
{"fragment": "CH2N", "formula": "CH2N", "face": "ε-TaN(10-11)", "about": "Part of a network of reactions for the thermal atomic layer deposition of TaN on itself. The slab was cut from the crystal at rev-vdW-DF2's lattice (a = 5.210, c = 2.913 Å), and is 9.2 Å thick, with its lowest 58% of atoms held and N outermost. In rev-vdW-DF2 it had the lowest surface energy of 12 endings with the film's own formula, of 4 low-index faces that aren't polar, each in its smallest cell. In rev-vdW-DF2's tests of this slab with Cl, CO and an adatom, a finer k-mesh than the energies' moved an energy of adsorption by up to 0.02 eV (0.7%), a wider cell (where the site was the same) by 0.006 eV (0.3%), and more held layers by 0.03 eV (1.1%), where the percentages are of those energies' mean size. Vibrations are taken on a rigid slab, so by the reduced mass the stretch of a bond to one of its N, other than H's, can be a quarter or more too low. The film is taken to be this form of the crystal, though it may grow in another, or be amorphous.", "method": "Plane-wave PAW DFT. rev-vdW-DF2 made the structures and vibrations, from starts that learned potentials proposed, and r²SCAN+rVV10, optB88-vdW and RPBE are single points on those structures. optB88-vdW is close kin to rev-vdW-DF2, so their agreement shows little, and RPBE has no dispersion, so it binds large fragments too weakly. A star marks what is adsorbed. Each fragment is alone in its cell on a clean face, where a film that grows is crowded and rough. Energies are electronic, with no zero-point energy unless they say so. The slab is Ta48N48, with its lowest 56 atoms held, in a cell of 1.12 nm² by 25 Å, with a dipole correction. Its k-mesh is 2×2 shifted for structures and 3×3 shifted for energies, which are extrapolated from a Gaussian smearing of 0.2 eV. Each energy had a search for lower electronic states. rev-vdW-DF2's also tested for a magnet, and the other methods have spin only where it found one. Free molecules and solids were relaxed in rev-vdW-DF2 too, in cells and meshes of their own, and each method has one cutoff for them and the slab. Atoms count as bonded within 1.22 times the sum of their covalent radii plus 0.1 Å, and hollows of different stacking aren't told apart. Wavenumbers are with the slab held still, so by the reduced mass the stretch of a bond to one of its atoms is too low, by up to about half where that atom is much the lighter.", "search": "The learned potential PET-MAD relaxed 40 starts, which were made by docking it at random sites. It then tried 16 changes to the lowest. Another learned potential relaxed 96 more starts. DFT relaxed 5 of the proposed structures.", "known_errors": ["Against 9 binding energies of H, O and small molecules on Ru, Rh and Ir, derived from measurements, the mean absolute error was 0.33 eV (29% of the mean size) in rev-vdW-DF2, 0.49 (43%) in r²SCAN+rVV10, 0.33 (29%) in optB88-vdW and 0.29 (25%) in RPBE. In rev-vdW-DF2, all of them were too strong. RPBE's error is mostly that of NH₃ and two alkanes, which it binds too weakly or not at all. In rev-vdW-DF2, 7 differences between them of over 0.2 eV (0.61 on average) were 25% off, and 100% had the right sign. So rev-vdW-DF2 missed our pass mark (0.2 eV and 25%, with differences under 50% off and 85% right in sign). Trends between faces are barely tested. No measured case had a halogen, a precursor or a large ligand, or was on Mo or a compound.", "A random 75 early fragments were searched again, about three times as hard and from another seed. In rev-vdW-DF2 that found a state over 0.1 eV lower (3% of a mean formation energy) in 6 of them, by at most 0.8 eV. The larger ones among them had had about 50 to 65 starts on PET-MAD, where later ones have 112."], "first_starts_that_became_something_else_on_PET-MAD": {"CN* + 2 H*": 1, "HCN* + H*": 1}, "formation_energy_eV": {"reaction": "CH4(g) + NH3(g) → CH2N* + 2.5 H2(g)", "rev-vdW-DF2": -0.33, "r²SCAN+rVV10": -0.34, "optB88-vdW": -0.37, "RPBE": 0.64, "range": "1.01 eV, 240% of their mean size (0.04 eV without RPBE)", "signs": "differ, but only by RPBE's"}, "in_rev-vdW-DF2": {"bonded": "C to 2 Ta; H to 1 Ta; N to 3 Ta", "bonds_to_the_slab_Å": {"C1–Ta(s)": [2.32, 2.47], "H3–Ta(s)": [2.21], "N4–Ta(s)": [2.16, 2.18, 2.37]}, "own_bonds_Å": {"C1–H2": 1.1, "C1–H3": 1.14, "C1–N4": 1.42}, "bader_charge_e": -1.32, "bader_charges_e": {"C1": -0.05, "H2": 0.06, "H3": -0.07, "N4": -1.27}, "work_function_eV": {"clean": 4.28, "with_it": 4.18}, "d_band_centre_of_the_bonded_atoms_when_clean_eV": 0.9, "largest_move_of_a_slab_atom_Å": 0.14, "wavenumbers_cm-1": "285 307 376 485 519 632 962 1074 1148 1376 2506 2969", "poses_and_their_eV_above_it_on_the_structures_mesh": [["C to 2 Ta; H to 1 Ta; N to 3 Ta", 0.0], ["C to 1 Ta; N to 3 Ta", 0.21], ["C to 1 Ta; N to 2 Ta", 0.3], ["N to 2 Ta", 0.5]], "structure_Å": "C1 0.00 0.00 0.82; H2 0.77 -0.23 1.57; H3 -0.65 0.83 1.27; N4 -0.75 -1.10 0.33; Ta(s) 0.97 -0.59 -1.20; Ta(s) -0.29 2.03 -0.55; Ta(s) -2.50 -0.63 -0.84; Ta(s) -0.30 -3.06 -0.50"}, "run_times": ["a search for a fragment's poses with the learned potential PET-MAD (100 atoms): 189 s on 16 vCPUs (AMD EPYC).", "relaxations with a learned potential, and not DFT (100 atoms): 15 s on one shared H100.", "rev-vdW-DF2 relaxation of a slab, 6 runs (96 to 100 atoms): 72 to 473 s each on 16 vCPUs (AMD EPYC, Intel Xeon).", "rev-vdW-DF2 single point on a slab, with a search for lower electronic states, 3 runs (96 to 100 atoms): 51 to 1,028 s each on 16 vCPUs (Intel Xeon).", "r²SCAN+rVV10 single point on a slab, with a search for lower electronic states, 2 runs (96 to 100 atoms): 360 to 514 s each on 16 vCPUs (AMD EPYC, Intel Xeon).", "optB88-vdW single point on a slab, with a search for lower electronic states, 2 runs (96 to 100 atoms): 78 to 345 s each on 16 vCPUs (AMD EPYC, Intel Xeon).", "RPBE single point on a slab, with a search for lower electronic states, 2 runs (96 to 100 atoms): 65 to 153 s each on 16 vCPUs (AMD EPYC, Intel Xeon).", "rev-vdW-DF2 force constants of an adsorbate by finite differences in the DFT code (100 atoms): 539 s on 16 vCPUs (AMD EPYC)."]}